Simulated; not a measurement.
{"formula": "AgAu3S2", "space_group": "R-3m", "property": "Seebeck coefficient against doping and temperature", "of": {"carriers": "holes"}, "method": {"name": "Boltzmann equation at a constant relaxation time, on HSE06's bands with spin–orbit coupling, as our own script fitted them to its levels and r²SCAN's", "program": "The DFT code and BoltzTraP2 26.3.1", "known_error": "In our only tests with gaps over 1 eV in r²SCAN, on three oxides and TiCoSb, whose gaps reach 2.2 eV, it fell short of all 14 measured coefficients, typically by a third."}, "notes": ["BoltzTraP2 interpolated the bands from 147 k-points that symmetry leaves distinct, and misses further points near the edges by about 1 meV.", "Each mass is that of one parabolic band with as many holes and the same conductivity or Seebeck coefficient.", "The values without an axis are for grains of all orientations side by side.", "While one sign of carrier conducts, the coefficient depends on how the relaxation time changes with energy, and not on its length. The second set of values has scattering in proportion to the density of states, which in doped crystals missed measurements by more, nearly always falling short, and sometimes had the wrong sign.", "Doping only moves the Fermi level in the static crystal's bands, which is crude at 10²¹ per cm³. Phonon drag and polarons are left out, and whether the crystal can be so doped or so heated isn't calculated.", "The remaining notes are on the crystal's structure and ground state.", "r²SCAN+rVV10 puts Cu's and Ag's filled d levels too high, so such a compound's gap is typically 0.6 to 1.1 eV too narrow, and can close.", "With spin–orbit coupling a gap in r²SCAN+rVV10 is usually too narrow, so it needn't be nearer the real one than the gap without."], "caution": "The crystal's structure or ground state is in some doubt; see the notes after the results.", "structure": {"cell": {"a": 6.432, "c": 11.387}, "sites": [["Ag", "3a", 0, 0, 0], ["Au", "9e", 0.5, 0, 0], ["S", "6c", 0, 0, 0.2143]], "relaxed_in": "r²SCAN+rVV10", "starting_structure": "a calculated one, made by putting other elements into a structure from the Materials Project or the Crystallography Open Database and relaxing it with the learned potential PET-OMat"}, "values": {"net_doping_per_cm3": [1e+18, 1e+19, 1e+20, 1e+21], "seebeck_coefficient_microvolt_per_K": {"300 K": [419, 240, 136, 87], "600 K": [636, 441, 271, 150], "900 K": [749, 551, 360, 197]}, "seebeck_coefficient_with_scattering_by_density_of_states_microvolt_per_K": {"300 K": [312, 128, 3, -9], "600 K": [466, 270, 95, 10], "900 K": [569, 372, 183, 55]}, "seebeck_coefficient_by_axis_microvolt_per_K": {"a": {"300 K": [419, 239, 136, 91], "600 K": [638, 444, 274, 152], "900 K": [750, 552, 362, 197]}, "c": {"300 K": [418, 240, 135, 54], "600 K": [619, 424, 252, 135], "900 K": [740, 542, 353, 201]}}, "conductivity_over_relaxation_time_1e18_per_ohm_m_s": {"300 K": [0.051, 0.47, 3.2, 17], "600 K": [0.026, 0.25, 2.2, 16], "900 K": [0.018, 0.18, 1.7, 14]}, "conductivity_over_relaxation_time_by_axis_1e18_per_ohm_m_s": {"a": {"300 K": [0.065, 0.6, 4.1, 23], "600 K": [0.033, 0.32, 2.9, 21], "900 K": [0.023, 0.23, 2.2, 19]}, "c": {"300 K": [0.023, 0.21, 1.5, 6.5], "600 K": [0.011, 0.11, 0.94, 5.7], "900 K": [0.0072, 0.071, 0.68, 5.4]}}, "fermi_level_below_the_valence_band_top_eV": {"300 K": [-0.05, 0.01, 0.1, 0.21], "600 K": [-0.22, -0.1, 0.03, 0.18], "900 K": [-0.42, -0.24, -0.06, 0.14]}, "conductivity_mass_in_electron_masses": {"300 K": [0.55, 0.6, 0.88, 1.6], "600 K": [1.1, 1.1, 1.3, 1.8], "900 K": [1.6, 1.6, 1.6, 2.0]}, "seebeck_mass_in_electron_masses": {"300 K": [0.56, 0.62, 1.1, 3.0], "600 K": [1.5, 1.5, 1.9, 3.1], "900 K": [2.4, 2.4, 2.5, 3.1]}, "highest_power_factor_over_relaxation_time_1e10_W_per_m_K2_s": {"300 K": 13, "600 K": 36, "900 K": 56}, "doping_at_that_power_factor_per_cm3": {"300 K": 1e+21, "600 K": 1e+21, "900 K": 1e+21}, "seebeck_coefficient_at_that_power_factor_microvolt_per_K": {"300 K": 87, "600 K": 150, "900 K": 197}, "with_a_coefficient_of_at_least_100_microvolt_per_K": {"highest_power_factor_over_relaxation_time_1e10_W_per_m_K2_s": {"300 K": 12}, "doping_at_that_power_factor_per_cm3": {"300 K": 6e+20}, "seebeck_coefficient_at_that_power_factor_microvolt_per_K": {"300 K": 101}}, "gap_of_these_bands_eV": 1.98}, "ground_state": {"method": "r²SCAN+rVV10", "program": "dft", "energy_above_hull_meV_per_atom": 34, "magnetic_order": "none"}, "notes_on_the_results": {"notes": ["The bands are r²SCAN's, corrected by a fit to HSE06's own levels at 49 k-points. Near the edges the fit misses a point that is left out of it by about 4 meV, on average.", "The bands have a gap of 1.98 eV, against a gap of 1.58 eV in r²SCAN with spin–orbit coupling.", "Within 0.3 eV of their top, the valence bands have maxima at Γ (one valley), at the zone-boundary point k = (0, 0, 1.5) (one valley, 0.16 eV lower) and at Γ (one valley, 0.22 eV lower). Here k is in the reciprocal axes of the conventional cell. Valleys with a barrier of under 15 meV between them count as one.", "The highest power factor is sought among the dopings of 10¹⁷ to 10²¹ per cm³ that give the coefficient the carriers' own sign, and leave the Fermi level within 0.5 eV of the gap. At 300, 600 and 900 K it is still rising at one of those limits. At 300 K its coefficient is under 100 μV/K in size, so the carriers' own conduction of heat would leave a poor thermoelectric.", "The remaining notes are on the crystal's structure and ground state.", "The crystal's relaxation moved far from the starting structure."]}, "run_times": {"this_property": ["r²SCAN single point, 2 runs (6 atoms): 6 s (72 k-points) and 8 s (7×7×7 k-mesh) on 4 vCPUs (AMD EPYC).", "r²SCAN single point with band energies, 5 runs (6 atoms, 72 k-points): from 7 s (bands at 31 k-points) to 10 s (bands at 43 k-points) on 4 vCPUs (AMD EPYC), summing to 42 s.", "r²SCAN+SOC single point with band energies, 2 runs (6 atoms, 72 k-points): 13 s (bands at 44 k-points) and 13 s (bands at 120 k-points) on 16 vCPUs (Intel Xeon).", "r²SCAN+SOC single point with band energies, 3 runs (6 atoms, 72 k-points): from 9 s (bands at 9 k-points) to 22 s (bands at 8 k-points) on 4 vCPUs (Intel Xeon), summing to 46 s.", "Gaussian-process model of a hybrid's correction to the bands, 3 runs: 1 s each on 4 vCPUs, summing to 3 s.", "HSE06+SOC single point with band energies, 2 runs (6 atoms, 32 k-points, light settings): 86 s (bands at 18 k-points) and 2.4 min (bands at 23 k-points) on 16 vCPUs (Intel Xeon).", "BoltzTraP2, band interpolation and Boltzmann transport (6 atoms, 6 bands, 147 irreducible k-points): 4 s on 4 vCPUs (Intel Xeon).", "BoltzTraP2, band interpolation and search for valleys (6 atoms, 6 bands, 147 irreducible k-points): 2 s on 4 vCPUs (Intel Xeon).", "Together these used 75 vCPU-minutes."]}}